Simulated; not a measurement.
{"formula": "Rb2Pu2F7", "space_group": "Cmmm", "property": "magnetic ground state among collinear orders", "method": {"name": "r²SCAN", "program": "dft", "known_error": "On compounds of Ce, Yb and the actinides in our tests, it told rightly whether a magnet has a net moment or is an antiferromagnet in 29 of 41, and gave moments to 30 of 43 that have no magnetic order."}, "notes": ["The moments are spins alone, and a site's is that within a sphere whose radius is about 0.4 of its atom's shortest bond.", "The values with spin–orbit coupling rest on a further run, with no atom moved and the spins started along c. All the others leave it out. A small change in an actinide's spin doesn't show that the coupling matters little.", "The polarisation is averaged over about 0.1 eV.", "A partly filled 5f shell has several states in r²SCAN, and a calculation can end in one that is up to 0.1 eV per atom above the lowest, with another gap and another ranking of the magnetic orders. In our tests, r²SCAN's volumes for metals with moments on plutonium ran from 6% too small to 10% too large.", "The moments on plutonium are the spins alone, without the orbital moment, which opposes the spin and is usually as large or larger. The real moments on plutonium, and their order, may be quite different, and in many such metals they vanish. With five 5f electrons plutonium's real moment is about 1 μB at most, and with six it is zero, so a larger spin here doesn't mean a larger real moment.", "Without a U, r²SCAN can turn an insulating oxide or halide with moments into a metal.", "r²SCAN can give a metal moments that are too large, or that the real one lacks, and can choose the wrong order."], "caution": "Some of these results are doubtful; see the notes after them.", "values": {"magnetic_order": "ferromagnetic", "kind_of_order_is_decided_in_this_method": false, "net_moment_μB_per_formula_unit": 10.99, "magnetisation_T": 0.59, "site_moments_μB": {"Pu": 4.81}, "spin_polarisation_at_fermi_level_percent": 97, "with_spin_orbit": {"sizes_of_spin_moments_μB": {"Pu": 4.64}, "net_spin_moment_μB_per_formula_unit": 10.71}, "without_it_on_the_same_k_points": {"sizes_of_spin_moments_μB": {"Pu": 4.81}, "net_spin_moment_μB_per_formula_unit": 10.98}, "list_of_orders": [{"order": "parallel spins", "energy_meV_per_magnetic_atom": 0}, {"order": "spins opposed in none of the Pu–Pu pairs at 3.91 Å, none at 3.97 Å, none at 4.82 Å and all at 6.34 Å", "energy_meV_per_magnetic_atom": 0.2}, {"order": "spins opposed in none of the Pu–Pu pairs at 3.91 Å, half at 3.97 Å, all at 4.82 Å and none at 6.34 Å", "energy_meV_per_magnetic_atom": 13.3}, {"order": "spins opposed in none of the Pu–Pu pairs at 3.91 Å, half at 3.97 Å, all at 4.82 Å and all at 6.34 Å", "energy_meV_per_magnetic_atom": 13.3}]}, "structure": {"cell": {"a": 7.894, "b": 8.73, "c": 6.344}, "sites": [["Rb", "4g", 0.2604, 0, 0], ["Pu", "4j", 0, 0.224, 0.5], ["F", "2c", 0.5, 0, 0.5], ["F", "4k", 0, 0, 0.2767], ["F", "8m", 0.25, 0.25, 0.2802]], "relaxed_in": "r²SCAN", "starting_structure": "a calculated one from the Alexandria database"}, "ground_state": {"method": "r²SCAN", "program": "dft", "energy_above_hull_meV_per_atom": 50}, "notes_on_the_results": {"notes": ["By their coarse meshes of k-points, the list's energies can be several meV off.", "The magnetic order is undecided, since the lowest states are too close to rank with confidence. One of them has opposed spins and no net moment, and the values are for another. The pairs that F bridges at over 140° are Pu–F–Pu at 4.82 Å (180°).", "This is the lowest state found from 13 collinear starts. The list's distances and energies, per Pu, are from rougher runs with fewer k-points, on the structure relaxed from parallel spins. With the full k-points, and relaxed only where that promised a gain, the best other state lies 0.6 meV per Pu higher. The list leaves out further states, from +14.6 up.", "It isn't a half-metal: the minority spin has a gap of 6.64 eV, but the Fermi level lies 0.10 eV above it. DFT can miss strong correlation in the 5f bands of plutonium, so the real states at the Fermi level may be quite different."]}}